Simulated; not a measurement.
{"formula": "Sc(OH)Br2·5H2O", "space_group": "P-1", "property": "relaxed structure and formation energy", "method": {"name": "r²SCAN+rVV10", "program": "dft", "known_error": "On molecular and organic crystals with hydrogen in our tests, none with a Hubbard U, it put 14 formation energies 0.1 eV per atom below their measured enthalpies, and made volumes 5% too small, on average. Its competing phases and elements may have used any of our builds. Put on one zero, their energies agreed within 0.13 meV per atom in nine of ten, but about one magnetic run in fifty ended in another state."}, "notes": ["The hull is built from a list of measured and predicted phases of these elements, in the same method. Most of those were relaxed by a learned potential and then loosely by DFT, which in a few left the potential's cell as it was.", "In our tests the cohesive energies of 22 transition metals missed by 0.4 eV per atom on average, and a compound carries its elements' errors in proportion.", "The formation energy leaves out zero-point energy, which matters with so much hydrogen.", "The cohesive energy is relative to free atoms, and not to free molecules.", "A label such as O1 counts that element's sites, in the structure's order.", "Our list of phases has no other structure of this formula, so none was compared.", "In a crystal of molecules, the gap in r²SCAN+rVV10 was typically 35 to 45% narrower than by G₀W₀ in our tests."], "structure": {"cell": {"a": 7.213, "b": 8.293, "c": 8.645, "alpha": 94.16, "beta": 114.64, "gamma": 102.91}, "sites": [["Sc", "2i", 0.1273, 0.1591, 0.1733], ["O", "2i", 0.0269, 0.8998, 0.0929], ["O", "2i", 0.0513, 0.9189, 0.6829], ["O", "2i", 0.0494, 0.6511, 0.8882], ["O", "2i", 0.2953, 0.3572, 0.41], ["O", "2i", 0.3709, 0.3275, 0.1223], ["O", "2i", 0.4037, 0.083, 0.3417], ["H", "2i", 0.0359, 0.5541, 0.8092], ["H", "2i", 0.0455, 0.8223, 0.1739], ["H", "2i", 0.0689, 0.8424, 0.6013], ["H", "2i", 0.1586, 0.0261, 0.7125], ["H", "2i", 0.1875, 0.6762, 0.9892], ["H", "2i", 0.2563, 0.4609, 0.4265], ["H", "2i", 0.3477, 0.3234, 0.5231], ["H", "2i", 0.3849, 0.3068, 0.0155], ["H", "2i", 0.4265, 0.4484, 0.1664], ["H", "2i", 0.4239, 0.9756, 0.3096], ["H", "2i", 0.4545, 0.8392, 0.5877], ["Br", "2i", 0.1169, 0.6826, 0.4084], ["Br", "2i", 0.4691, 0.2522, 0.7923]], "relaxed_in": "r²SCAN+rVV10", "before_relaxation": {"source": "a measured one from the Crystallography Open Database", "space_group": "P-1", "cell": {"a": 7.412, "b": 8.368, "c": 8.627, "alpha": 95.12, "beta": 114.56, "gamma": 101.33}, "sites": [["Sc", "2i", 0.1204, 0.1584, 0.1739], ["O", "2i", 0.0337, 0.9017, 0.0916], ["O", "2i", 0.0504, 0.9223, 0.684], ["O", "2i", 0.0651, 0.6593, 0.8758], ["O", "2i", 0.284, 0.349, 0.417], ["O", "2i", 0.3306, 0.3377, 0.1131], ["O", "2i", 0.4012, 0.0878, 0.322], ["H", "2i", 0.046, 0.571, 0.806], ["H", "2i", 0.057, 0.832, 0.159], ["H", "2i", 0.094, 0.86, 0.629], ["H", "2i", 0.136, 0.02, 0.711], ["H", "2i", 0.186, 0.671, 0.964], ["H", "2i", 0.273, 0.447, 0.449], ["H", "2i", 0.337, 0.328, 0.524], ["H", "2i", 0.364, 0.321, 0.027], ["H", "2i", 0.397, 0.442, 0.161], ["H", "2i", 0.411, 0.99, 0.281], ["H", "2i", 0.471, 0.848, 0.614], ["Br", "2i", 0.1359, 0.6886, 0.416], ["Br", "2i", 0.4637, 0.2492, 0.8039]]}}, "values": {"formation_energy_eV_per_atom": -1.35, "energy_above_hull_meV_per_atom": 0, "cohesive_energy_eV_per_atom": 3.85, "band_gap_eV": 4.62, "gap_is_direct": false, "least_direct_gap_eV": 4.65, "density_g_per_cm3": 2.3, "volume_Å3_per_atom": 11.25, "magnetic_order": "none", "dimensions_of_bonding": 0, "is_polar": false, "nearest_neighbours_Å": {"O–H": 0.97, "Sc–O": 2.06, "H–Br": 2.24}, "neighbours": {"Sc": "7 O at 2.06 to 2.22 Å", "O1": "1 H at 0.97 Å and 2 Sc at 2.06 and 2.07 Å (Sc–O–Sc 110°)", "O2, O3, O4, O5 and O6": "2 H at 0.97 to 0.98 Å (106 to 108° apart) and 1 Sc at 2.17 to 2.22 Å", "H1, H2, H4, H5, H6, H7, H8, H9, H10 and H11": "1 O at 0.97 to 0.98 Å, facing 1 Br at 2.27 to 2.43 Å (O–H···Br 160 to 178°)", "H3": "1 O at 0.98 Å, facing 1 Br at 2.24 Å (O–H···Br 176°)", "Br1": "5 H at 2.24 to 2.34 Å", "Br2": "6 H at 2.29 to 2.43 Å"}, "shortest_distances_of_other_pairs_Å": {"Sc–Sc": 3.38}, "lowest_mixture_of_other_formulas": [{"formula": "ScBr3·6H2O", "space_group": "P2_1/c", "share_of_atoms": 0.733, "formation_energy_eV_per_atom": -1.276, "structure_is_by_analogy": true}, {"formula": "H2O", "space_group": "R-3", "share_of_atoms": 0.15, "formation_energy_eV_per_atom": -1.067, "structure_is_from": "the Materials Project"}, {"formula": "Sc(OH)3", "space_group": "R-3", "share_of_atoms": 0.117, "formation_energy_eV_per_atom": -2.1, "structure_is_from": "the Materials Project"}], "energy_above_that_mixture_meV_per_atom": -9}, "measured": ["Measured at an unlisted temperature: a = 7.412 Å, b = 8.368 Å, c = 8.627 Å, α = 95.12°, β = 114.56° and γ = 101.33° (Kolitsch, Acta Crystallographica E, 2006; COD 2209032). The relaxed volume is 3.9% smaller. In the measured cell, the relaxed fractional coordinates put the farthest atom 0.31 Å from its measured place.", "Measured: volume 11.71 Å³/atom (293 K, diffraction)."], "notes_on_the_results": {"notes": ["DFT reaches this structure both by itself and after a learned potential has taken the relaxation's first steps. No distortion of lower symmetry was looked for, except any that an order of spins or orbitals brings, so the crystal may be unstable against one.", "Through its 7 O, Sc shares an edge with 1 Sc. That count leaves out Br.", "The strongest bonds, judged by their lengths, form separate Sc₂O₁₂H₂₂ groups and single Br atoms, and the shortest contact between those is H–Br at 2.24 Å. Between atoms other than H it is O–O at 3.04 Å.", "The formation energy is relative to hcp Sc (ferromagnetic in r²SCAN+rVV10, unlike the real metal; the moments lower that metal by about 40 meV per Sc atom), O₂ molecules, H₂ molecules and solid Br₂.", "The relaxed crystal is itself among the listed phases, one from the Materials Project, and the Materials Project or the COD lists a sample in its space group.", "No moments survive from a start with parallel spins.", "The band gap is indirect, from the zone-boundary point k = (0, 0.5, −0.5) to Γ. The least direct gap lies at Γ. Here k is in the reciprocal axes of the conventional cell."]}, "run_times": {"relaxation_and_ground_state": ["The learned potential PET-MAD, first guess at the structure, which DFT may not use (40 atoms): 22 s on 4 vCPUs (AMD EPYC).", "r²SCAN+rVV10 single point, 2 runs (40 atoms, 3×3×3 k-mesh, spin-polarised): 3 s each on one H100 GPU.", "r²SCAN+rVV10 relaxation (40 atoms, 3×3×3 k-mesh, 8 steps): 5 s on one H100 GPU.", "r²SCAN+rVV10 relaxation, 2 runs (40 atoms): 20 s (18 k-points, 9 steps) and 24 s (96 k-points, 2 steps) on 16 vCPUs (AMD EPYC).", "r²SCAN+rVV10 single point with band energies, 2 runs (40 atoms, 24 k-points): 6 s (bands at 29 k-points) and 19 s (bands at 116 k-points) on 16 vCPUs (AMD EPYC).", "Together these used 20 vCPU-minutes and 11 s of an H100."]}}